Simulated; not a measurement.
{"formula": "Cu2Pt(NH3)2(CN)6", "space_group": "P-3m1", "property": "lattice thermal conductivity", "of": {"temperature_K": 300}, "method": {"name": "the phonons' Boltzmann equation by relaxation times, with three-phonon and isotope scattering, and wave-like tunnelling between branches, on forces from r²SCAN+rVV10", "program": "The DFT code and phono3py 4.13, with our own scripts for the force constants", "known_error": "In our tests near 300 K, some in PBEsol, crystals that were too anharmonic for this method or had imaginary modes came out at 0.3 to 4 times the measured value."}, "notes": ["The crystal is taken as perfectly ordered, and any mixing of its elements on one kind of site, as in a solid solution, would usually lower the conductivity, and greatly if their masses differ widely.", "Hydrogen's zero-point motion is large, and its effect on the force constants is left out. An element's sites are numbered in the order in which the structure lists them.", "The values leave out spin–orbit coupling.", "The remaining notes are on the crystal's structure and ground state.", "The gap in r²SCAN+rVV10 is typically 20 to 30% too narrow, by our tests."], "caution": "Some of these results are doubtful; see the notes after them.", "structure": {"cell": {"a": 7.713, "c": 5.727}, "sites": [["Cu", "2d", "1/3", "2/3", 0.4195], ["Pt", "1a", 0, 0, 0], ["C", "6i", 0.1242, 0.8758, 0.1979], ["N", "2d", "1/3", "2/3", 0.7777], ["N", "6i", 0.1992, 0.8008, 0.2988], ["H", "6i", 0.4035, 0.5965, 0.8458]], "relaxed_in": "r²SCAN+rVV10", "starting_structure": "a calculated one from the Materials Cloud three-dimensional crystals database, as copied in the data set Massive Atomic Diversity"}, "values": {"conductivity_W_per_m_K": null}, "ground_state": {"method": "r²SCAN+rVV10", "program": "dft", "energy_above_hull_meV_per_atom": 263, "magnetic_order": "none"}, "notes_on_the_results": {"notes": ["The conductivity isn't settled, since the fitted force constants give imaginary phonons, among them one of 38i cm⁻¹ at A (in the Brillouin zone of P-3m1), moving the atoms mostly perpendicular to c, with 65% of its kinetic energy on N (46% on N1 and 19% on N2) and 21% on H, so the crystal may be unstable at 0 K in this method, though the error from the fit or the k-points can be as large in a soft mode.", "With the imaginary modes simply left out, phono3py gives 28 W/(m K) at 300 K, as a mean over directions, with principal values from 9.1 to 38. That is by relaxation times and tunnelling, and without four-phonon scattering. It may be far off, and counts as no value. In our test in DFT, five real crystals with modes of up to 110i cm⁻¹ came out at 0.3 to 1.9 times their measured conductivities.", "Its harmonic spectrum, by frozen waves, leaves it unsettled whether any mode is imaginary. The lowest came out at 35i cm⁻¹ at A.", "The remaining notes are on the crystal's structure and ground state.", "The crystal's relaxation moved far from the starting structure."]}, "run_times": {"this_property": ["Drawing of randomly displaced supercells: 2 s on 4 vCPUs (Intel Xeon).", "r²SCAN+rVV10 single point, 66 runs: from 5 s (69 atoms, 3 k-points) to 19 s (115 atoms, 6 k-points) on 16 vCPUs, summing to 12 min.", "r²SCAN DFPT permittivity and Born charges with their ground state (23 atoms, 60 k-points, further k-points of its own for the field's response): 12 s on 16 vCPUs (AMD EPYC).", "phono3py, harmonic phonons, after a fit of force constants to given forces (23 atoms, 225 q-points): 69 s on 16 vCPUs (Intel Xeon).", "phono3py, phonon Boltzmann transport by relaxation times with three-phonon scattering, after a fit of force constants to given forces (23 atoms, 225 q-points): 1.8 min on 16 vCPUs (Intel Xeon).", "Together these used 4.0 vCPU-hours."]}}